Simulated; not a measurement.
{"formula": "IrSbP", "space_group": "P2_1/c", "property": "phonon spectrum", "method": {"name": "harmonic phonons by finite displacements in r²SCAN", "program": "The DFT code for the forces and phonopy 4.13 for the interpolation, with our own scripts for the force constants and sums", "known_error": "In our tests of r²SCAN on insulators without moments, the highest optical frequency at Γ, without any longitudinal shift, was typically 1.3% from the measured one (91 crystals) and the entropy at 298 K 1.2% (62), with nine in ten within about 6 and 4%, but one soft polar mode was 30% too low."}, "notes": ["The force constants are from frozen waves at 8 distinct wavevectors, on a superlattice that is at least 12 Å across.", "The LO–TO splitting is from Born charges and ε∞ found by perturbation theory with r²SCAN.", "The sums over the modes are given whether or not the crystal survives to each temperature, and leave out anharmonicity and thermal expansion.", "An instability between the calculated wavevectors could be missed, as could a weak one to a uniform strain.", "The Debye temperature is that of a Debye spectrum with the same mean frequency, and can lie far from the usual one, which rests on the sound waves.", "The dispersion's lines are in the reciprocal axes of the conventional cell, and run from Γ up to the wave that doubles the primitive cell. A point with * is interpolated, which is least sure for the lowest branches, and can make a real mode imaginary. At ζ = 0 the longitudinal modes have their shift for that direction.", "Wavevectors q are in the reciprocal axes of the conventional cell.", "The values leave out spin–orbit coupling."], "caution": "The crystal's structure or ground state is in some doubt; see the notes after the results.", "structure": {"cell": {"a": 6.246, "b": 6.19, "c": 6.265, "beta": 112.44}, "sites": [["Ir", "4e", 0.2058, 0.0168, 0.2018], ["Sb", "4e", 0.3434, 0.623, 0.1372], ["P", "4e", 0.1487, 0.136, 0.8254]], "relaxed_in": "r²SCAN", "starting_structure": "a calculated one from the Alexandria database"}, "values": {"has_imaginary_modes": false, "highest_frequency_cm-1": 461, "optical_frequencies_at_gamma_cm-1": [101, 103, 117, 121, 122, 130, 155, 161, 162, 166, 169, 176, 180, 180, 182, 184, 189, 196, 196, 207, 217, 300, 306, 323, 324, 353, 362, 369, 383, 408, 415, 418, 461], "frequencies_at_zone_boundary_cm-1": {"q = (1/2, 0, 0)": [63, 74, 85, 87, 128, 135, 136, 140, 143, 143, 147, 151, 155, 157, 162, 168, 178, 178, 189, 196, 198, 212, 214, 221, 307, 307, 312, 335, 352, 368, 376, 381, 410, 415, 423, 458], "q = (0, 1/2, 0)": [74, 74, 90, 90, 121, 121, 132, 132, 137, 137, 141, 141, 163, 163, 174, 174, 184, 184, 192, 192, 194, 194, 216, 216, 298, 298, 325, 325, 365, 365, 378, 378, 411, 411, 446, 446], "q = (0, 0, 1/2)": [75, 75, 82, 82, 132, 132, 135, 135, 140, 140, 148, 148, 158, 158, 165, 165, 181, 181, 194, 194, 206, 206, 218, 218, 305, 305, 328, 328, 359, 359, 374, 374, 411, 411, 443, 443], "q = (1/2, 0, 1/2)": [93, 93, 104, 104, 117, 117, 135, 135, 140, 140, 149, 149, 159, 159, 173, 173, 180, 180, 185, 185, 200, 200, 214, 214, 309, 309, 313, 313, 362, 362, 378, 378, 411, 411, 445, 445], "q = (1/2, 1/2, 1/2)": [96, 96, 103, 103, 134, 134, 135, 135, 138, 138, 150, 150, 158, 158, 170, 170, 177, 177, 189, 189, 196, 196, 213, 213, 307, 307, 314, 314, 366, 366, 381, 381, 417, 417, 445, 445], "q = (1/2, 1/2, 0)": [105, 105, 112, 112, 120, 120, 124, 124, 140, 140, 147, 147, 159, 159, 163, 163, 178, 178, 189, 189, 203, 203, 220, 220, 307, 307, 321, 321, 366, 366, 378, 378, 413, 413, 444, 444], "q = (0, 1/2, 1/2)": [107, 107, 109, 109, 120, 120, 123, 123, 141, 141, 150, 150, 154, 154, 164, 164, 180, 180, 190, 190, 204, 204, 221, 221, 307, 307, 318, 318, 366, 366, 378, 378, 417, 417, 440, 440]}, "dispersion_cm-1": {"(ζ, 0, 0)": {"ζ = 0": [0, 0, 0, 101, 103, 117, 121, 122, 130, 155, 161, 162, 166, 171, 176, 180, 180, 182, 187, 189, 196, 207, 216, 217, 300, 306, 323, 334, 353, 362, 373, 383, 408, 415, 424, 461], "ζ = 1/4*": [39, 43, 77, 98, 104, 123, 124, 127, 134, 150, 158, 158, 163, 169, 171, 176, 177, 178, 190, 196, 197, 203, 217, 220, 304, 305, 318, 335, 353, 365, 374, 382, 409, 415, 424, 459], "ζ = 1/2": [63, 74, 85, 87, 128, 135, 136, 140, 143, 143, 147, 151, 155, 157, 162, 168, 178, 178, 189, 196, 198, 212, 214, 221, 307, 307, 312, 335, 352, 368, 376, 381, 410, 415, 423, 458]}, "(0, ζ, 0)": {"ζ = 0": [0, 0, 0, 101, 103, 117, 121, 122, 133, 155, 161, 162, 169, 169, 176, 180, 180, 184, 185, 189, 196, 207, 209, 217, 300, 306, 324, 324, 353, 369, 371, 383, 408, 418, 418, 461], "ζ = 1/4*": [38, 49, 76, 104, 110, 111, 122, 126, 126, 151, 155, 156, 165, 170, 175, 179, 180, 184, 188, 190, 195, 201, 213, 217, 299, 302, 324, 325, 358, 369, 374, 382, 407, 416, 430, 457], "ζ = 1/2": [74, 74, 90, 90, 121, 121, 132, 132, 137, 137, 141, 141, 163, 163, 174, 174, 184, 184, 192, 192, 194, 194, 216, 216, 298, 298, 325, 325, 365, 365, 378, 378, 411, 411, 446, 446]}, "(0, 0, ζ)": {"ζ = 0": [0, 0, 0, 101, 103, 117, 121, 122, 130, 155, 161, 162, 166, 173, 176, 180, 180, 182, 189, 193, 196, 207, 208, 217, 300, 306, 323, 343, 353, 362, 370, 383, 408, 415, 419, 461], "ζ = 1/4*": [41, 45, 78, 98, 103, 123, 125, 128, 134, 148, 156, 158, 166, 167, 172, 173, 179, 180, 191, 195, 202, 204, 215, 217, 301, 307, 322, 338, 356, 361, 371, 379, 407, 414, 428, 456], "ζ = 1/2": [75, 75, 82, 82, 132, 132, 135, 135, 140, 140, 148, 148, 158, 158, 165, 165, 181, 181, 194, 194, 206, 206, 218, 218, 305, 305, 328, 328, 359, 359, 374, 374, 411, 411, 443, 443]}}, "density_of_states": {"bin_width_cm-1": 25, "percent_of_modes": [0, 1, 2, 5, 10, 14, 14, 13, 9, 0, 0, 1, 9, 1, 6, 5, 6, 4, 1]}, "mean_frequency_cm-1": 226, "mean_frequency_by_element_cm-1": {"Ir": 156, "Sb": 165, "P": 355}, "debye_temperature_of_the_mean_frequency_K": 433, "widest_gap_cm-1": 75, "branch_groups": [{"branches": 24, "range_cm-1": [0, 223], "kinetic_energy_percent": {"Sb": 48, "Ir": 48}}, {"branches": 8, "range_cm-1": [298, 383], "kinetic_energy_percent": {"P": 92}}, {"branches": 4, "range_cm-1": [406, 461], "kinetic_energy_percent": {"P": 95}}], "zero_point_energy_meV_per_atom": 41.9, "vibrational_free_energy_meV_per_atom": {"50 K": 42, "100 K": 39, "200 K": 25, "298 K": 2, "600 K": -112, "1000 K": -322}, "vibrational_entropy_J_per_K_mol_atoms": {"50 K": 1.8, "100 K": 7.6, "200 K": 19.0, "298 K": 27.4, "600 K": 43.8, "1000 K": 56.3}, "isochoric_heat_capacity_J_per_K_mol_atoms": {"50 K": 4.7, "100 K": 12.5, "200 K": 19.7, "298 K": 22.2, "600 K": 24.2, "1000 K": 24.7}, "isochoric_specific_heat_at_298_K_J_per_g_K": 0.194, "mean_on_site_force_constant_N_per_m": {"Ir": 313, "Sb": 215, "P": 241}, "rms_displacement_along_one_axis_at_298_K_Å": {"Ir": 0.05, "Sb": 0.057, "P": 0.059}, "rms_displacement_along_one_axis_at_0_K_Å": {"Ir": 0.025, "Sb": 0.031, "P": 0.041}, "rms_displacement_by_axis_at_298_K_Å": {"Ir": {"a": 0.05, "b": 0.05, "c": 0.05}, "Sb": {"a": 0.058, "b": 0.056, "c": 0.058}, "P": {"a": 0.059, "b": 0.058, "c": 0.058}}}, "ground_state": {"method": "r²SCAN", "program": "dft", "energy_above_hull_meV_per_atom": 0, "magnetic_order": "none"}, "notes_on_the_results": {"notes": ["The optical frequencies at Γ are without the shift of the longitudinal modes, which takes none above the highest.", "The zone's boundary is listed only where a wave doubles the cell. The softest mode there has 59% of its kinetic energy on Ir and 31% on Sb, and moves the atoms mostly along c.", "The remaining notes are on the crystal's structure and ground state.", "Without spin–orbit coupling, a narrow gap in r²SCAN of a compound of Sb, Te, Hg or Tl can be too wide as well as too narrow."]}, "run_times": {"this_property": ["r²SCAN single point (12 atoms, 128 k-points): 18 s on 4 vCPUs (AMD EPYC).", "r²SCAN single point, 81 runs: from 10 s (12 atoms, 128 k-points) to 35 s (24 atoms, 64 k-points) on 16 vCPUs (AMD EPYC), summing to 30 min.", "r²SCAN DFPT permittivity and Born charges with their ground state (12 atoms, 5×5×5 k-mesh, further k-points of its own for the field's response): 1.8 min on 16 vCPUs (AMD EPYC).", "phonopy, phonon spectrum and thermal properties from given force constants (12 atoms): 3 s on 4 vCPUs (AMD EPYC).", "phonopy, phonon density of states from given force constants (12 atoms): 2 s on 4 vCPUs (AMD EPYC).", "phonopy, phonon dispersion from given force constants (12 atoms): 2 s on 4 vCPUs (AMD EPYC).", "Together these used 8.4 vCPU-hours."]}}